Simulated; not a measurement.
{"material": "amorphous Sb₃₄Ge₁₉Se₂₄Te₂₃", "family": "selector and phase-change alloys", "design": {"base": "Sb", "second": "Ge", "second_percent": 19, "third": "Te", "third_percent": 23, "fourth": "Se", "fourth_percent": 24}, "nominal_atomic_percent": {"Ge": 19.0, "Sb": 34.0, "Se": 24.0, "Te": 23.0}, "method": "One cell of this glass, which learned potentials quenched from the melt and DFT then relaxed. One cell's values scatter about the glass's. The melts were cooled under a load, which was chosen to bring six trial glasses near their measured densities. So fast a quench leaves more disorder than a real glass has, and the composition may really crystallise or unmix. The cells were relaxed in r²SCAN+rVV10 at one k-point, without spin, first by VASP and then more tightly by our DFT code, which moved this cell's atoms by up to 1.17 Å. The density, the neighbours, the spectrum and HSE06's levels are our DFT code's, of the cells as it left them. The moduli, the formation energy and any dielectric constant are VASP's, of the cells as VASP had left them. A cell counts as relaxed if no force is over 0.15 eV/Å. A learned potential proposes how the ions follow a strain or a field, and directions in which it slides are pinned. That can leave one cell's modulus a fifth too high. The moduli are Voigt's averages, an upper bound. Neighbours are counted within 0.4 Å of the sum of their covalent radii but not across four-membered rings, and their means are over the atoms. The mean bond length averages each kind of bond's median. The formation energy is from the elements' crystals and molecules, whose runs had their own cutoff and k-meshes, with no correction. The electrons' responses are plain r²SCAN's. The spectrum is our DFT code's, of independent electrons on a 2×2×2 mesh, with the empty bands raised by HSE06's shift. Tauc's line is fitted where α is 100,000 to 400,000 per cm. The index is at 1550 nm, from that spectrum alone. The index leaves out the defects' absorption, below the Tauc gap or under 0.25 eV in r²SCAN. A nearly gapless cell's index can be a fifth from the others'. In plain r²SCAN this cell's gap is 0.76 eV at Γ, but 0.61 eV on the spectrum's mesh, so a gap at Γ overstates its band gap.", "check_against_measurements": {"summary": "Against measurements on chalcogenide films and glasses, this method's mean error, and its root-mean-square error in a change, were: density 3% low and 4% (32 cases, and 1 with no value); Young's modulus 14% low and 20% (32 cases); index 7% high and 11% (18 cases); dielectric constant κ 4% high and 24% (8 cases, and 2 with no value); Tauc gap 22% low and 29% (27 cases). Over amorphous materials of all sorts, they were 1% high and 2% for 50 bond lengths, and 1% high and 13% for 53 coordination numbers. Between like materials the Tauc gap did no better than predicting no change. There were too few cases to judge dielectric constant κ. No formation energy or thermal conductivity was compared. The check didn't have our DFT code's relaxation, spectra and levels, so the errors with those are untested.", "properties": {"density": {"bar": "met", "least_change_taken_as_resolved": "10%"}, "Young's modulus": {"bar": "missed, with an error in a change of 20%, against a bar of 13% and 44% for predicting no change", "least_change_taken_as_resolved": "22%"}, "refractive index": {"bar": "missed, with an error in a change of 11%, against a bar of 3.5% and 22% for predicting no change", "least_change_taken_as_resolved": "13%"}, "mean bond length": {"bar": "missed, with an error in a change of 2.7% among films, against a bar of 2% and 22% for predicting no change", "least_change_taken_as_resolved": "4%"}, "mean coordination number": {"bar": "missed, with an error in a change of 13% (15% among films), against a bar of 10% and 69% for predicting no change", "least_change_taken_as_resolved": "17%"}}, "failed": {"Tauc gap, between like materials": "an error in a change of 29%, against a bar of 9% and 24% for predicting no change"}}, "atoms_in_the_cell": {"Ge": 19, "Sb": 34, "Se": 24, "Te": 23}, "density_g_per_cm3": 5.421, "youngs_modulus_gpa": null, "mean_coordination": 2.76, "mean_bond_length_angstrom": 2.699, "formation_energy_ev_per_atom": -0.025, "refractive_index": 4.153, "tauc_gap_ev": 0.751, "bulk_modulus_gpa": null, "shear_modulus_gpa": null, "hse06_gap_between_levels_at_gamma_ev": 1.025, "failures": ["It gave no response to a field. As VASP had left it, its gap in r²SCAN is under 0.25 eV, which is too narrow for a finite field."], "structure_from_the_learned_potential": {"cubic_cell_side_angstrom": 14.577, "positions_angstrom": {"Ge": [[11.486, 7.716, 10.688], [10.439, 7.239, 5.298], [7.263, 7.646, 8.089], [3.926, 6.838, 12.641], [12.256, 4.977, 12.642], [6.706, 10.355, 1.685], [2.879, 13.105, 4.714], [3.018, 3.217, 12.195], [6.088, 4.695, 10.579], [8.669, 5.904, 4.002], [12.624, 1.528, 13.349], [11.611, 13.008, 5.692], [8.359, 5.353, 7.984], [0.083, 7.895, 4.011], [2.113, 4.634, 3.721], [3.203, 10.13, 1.434], [1.269, 0.444, 11.107], [4.615, 10.918, 8.936], [12.357, 6.454, 1.262]], "Sb": [[6.469, 11.417, 4.822], [12.677, 9.874, 13.3], [5.152, 13.432, 3.245], [13.913, 13.996, 2.427], [6.761, 1.33, 8.458], [14.312, 3.397, 4.092], [2.099, 4.044, 9.738], [11.584, 10.704, 4.348], [4.331, 8.343, 9.506], [9.027, 13.291, 13.924], [2.549, 2.141, 6.611], [0.629, 8.382, 13.889], [7.579, 2.068, 1.945], [3.213, 0.32, 9.314], [9.712, 5.053, 0.712], [1.157, 6.445, 11.289], [14.129, 10.1, 5.641], [6.887, 4.405, 0.353], [3.975, 12.64, 10.908], [13.951, 12.511, 13.55], [11.944, 12.042, 1.809], [9.115, 8.647, 9.881], [5.568, 2.987, 3.895], [10.434, 2.658, 6.108], [7.322, 2.12, 13.236], [9.931, 14.097, 2.016], [4.03, 7.929, 6.666], [9.052, 14.162, 8.411], [8.062, 11.464, 11.08], [10.311, 10.054, 7.64], [1.415, 8.652, 9.48], [13.473, 0.731, 7.807], [3.329, 2.913, 2.019], [7.425, 8.97, 14.108]], "Se": [[11.03, 7.035, 13.035], [0.165, 12.91, 11.077], [8.543, 8.63, 6.155], [12.439, 8.583, 7.307], [5.583, 9.314, 3.523], [3.45, 4.464, 5.724], [10.841, 3.085, 12.519], [8.363, 4.214, 10.11], [4.978, 11.944, 0.989], [4.635, 5.025, 8.795], [12.318, 12.721, 7.927], [9.781, 3.919, 3.128], [5.292, 2.577, 11.463], [6.31, 6.378, 12.164], [14.534, 3.321, 6.68], [13.079, 0.155, 4.847], [5.892, 0.775, 0.31], [2.153, 1.224, 13.203], [12.732, 9.76, 10.711], [6.068, 10.324, 12.262], [3.297, 4.773, 13.938], [8.408, 11.427, 2.924], [2.189, 7.007, 3.242], [9.639, 10.749, 14.014]], "Te": [[1.378, 7.027, 7.171], [7.155, 11.262, 8.362], [1.351, 13.755, 7.577], [2.022, 1.138, 3.937], [5.16, 0.2, 6.449], [4.679, 7.894, 0.395], [9.184, 14.138, 5.592], [11.389, 13.827, 12.428], [2.033, 10.802, 13.62], [6.446, 13.941, 11.041], [12.896, 5.903, 4.0], [1.13, 11.687, 3.301], [7.671, 3.315, 6.363], [14.151, 2.27, 10.335], [9.292, 7.592, 1.974], [13.135, 5.65, 10.172], [10.904, 5.375, 7.265], [3.559, 10.776, 6.495], [13.668, 8.888, 1.718], [6.098, 5.727, 3.46], [11.859, 1.53, 1.383], [14.089, 4.774, 14.449], [10.726, 1.892, 8.823]]}}, "structure_relaxed_by_dft": {"cubic_cell_side_angstrom": 14.69, "positions_angstrom": {"Ge": [[11.735, 7.519, 10.466], [10.703, 7.37, 5.664], [7.287, 7.615, 8.235], [4.087, 6.956, 12.755], [12.468, 4.954, 12.834], [6.762, 10.454, 1.687], [2.91, 13.369, 4.828], [2.98, 3.415, 12.288], [6.129, 4.727, 10.637], [8.552, 6.056, 4.23], [12.579, 1.399, 13.567], [11.698, 13.146, 5.611], [8.459, 5.352, 8.116], [0.175, 8.168, 3.876], [2.132, 4.824, 3.609], [3.345, 10.005, 1.534], [1.29, 0.361, 11.178], [4.775, 11.207, 8.956], [12.311, 6.673, 1.318]], "Sb": [[6.439, 11.53, 4.87], [12.955, 9.8, 13.217], [5.174, 13.552, 3.276], [13.698, 14.275, 2.277], [6.843, 1.19, 8.527], [14.342, 3.704, 3.745], [2.188, 4.491, 9.864], [11.772, 10.812, 4.351], [4.402, 8.701, 9.748], [8.938, 13.305, 14.043], [2.044, 2.388, 6.48], [0.572, 8.036, 14.091], [7.571, 2.129, 1.933], [3.125, 0.349, 9.212], [9.683, 5.241, 0.77], [1.422, 6.853, 11.364], [14.498, 10.473, 5.391], [6.905, 4.437, 0.36], [4.166, 12.978, 10.922], [14.688, 12.131, 13.756], [11.887, 12.128, 1.8], [9.076, 8.44, 10.211], [5.608, 2.938, 3.912], [10.531, 2.764, 6.139], [7.297, 2.222, 13.21], [9.735, 14.043, 2.104], [4.231, 8.039, 6.955], [9.196, 14.213, 8.465], [8.358, 11.172, 11.101], [10.246, 10.002, 8.031], [1.49, 9.065, 9.532], [13.647, 0.414, 7.951], [3.38, 2.962, 2.063], [7.565, 9.09, 14.237]], "Se": [[11.175, 6.947, 12.931], [0.558, 12.737, 11.327], [8.603, 8.657, 6.37], [12.328, 8.649, 7.312], [5.674, 9.378, 3.544], [3.219, 4.542, 5.758], [10.999, 3.109, 12.681], [8.369, 4.09, 10.186], [4.952, 12.014, 1.051], [4.67, 5.079, 8.821], [12.372, 12.777, 7.882], [9.713, 4.137, 3.167], [5.225, 2.654, 11.523], [6.445, 6.398, 12.225], [14.34, 3.471, 6.336], [13.236, 0.116, 4.779], [5.978, 0.808, 0.205], [2.06, 1.416, 13.225], [12.847, 9.759, 10.652], [6.203, 10.562, 12.397], [3.302, 4.94, 14.048], [8.464, 11.465, 2.971], [2.273, 7.198, 3.185], [9.69, 10.803, 14.073]], "Te": [[1.479, 7.319, 7.308], [7.295, 11.51, 8.417], [1.273, 13.38, 7.944], [1.923, 1.203, 3.818], [5.137, 0.025, 6.62], [4.819, 7.87, 0.467], [9.283, 14.29, 5.614], [11.274, 13.909, 12.613], [2.263, 10.372, 13.66], [6.675, 14.164, 10.987], [13.052, 6.207, 4.03], [1.155, 11.886, 3.307], [7.784, 3.491, 6.327], [13.793, 1.551, 10.51], [9.209, 7.74, 2.046], [13.792, 5.26, 10.536], [11.034, 5.344, 7.527], [3.71, 10.901, 6.531], [13.772, 9.139, 1.655], [5.986, 5.691, 3.49], [11.614, 1.491, 1.44], [14.13, 4.877, 0.143], [10.834, 1.897, 8.767]]}}, "structure_as_vasp_had_left_it": {"cubic_cell_side_angstrom": 14.653, "positions_angstrom": {"Ge": [[11.345, 7.696, 10.765], [10.758, 7.373, 5.561], [7.212, 7.566, 7.919], [4.014, 6.839, 12.653], [12.273, 5.084, 12.781], [6.714, 10.455, 1.685], [2.86, 13.302, 4.839], [3.116, 3.266, 12.25], [6.238, 4.783, 10.566], [8.567, 6.053, 4.218], [12.706, 1.576, 13.516], [11.749, 12.982, 5.595], [8.422, 5.293, 7.923], [0.248, 8.078, 3.898], [2.165, 4.748, 3.647], [3.241, 10.072, 1.383], [1.284, 0.531, 11.117], [4.603, 11.072, 8.976], [12.343, 6.633, 1.341]], "Sb": [[6.401, 11.482, 4.842], [12.734, 9.912, 13.269], [5.112, 13.528, 3.273], [13.858, 14.148, 2.279], [6.907, 1.143, 8.533], [14.378, 3.575, 3.868], [2.198, 4.079, 9.756], [11.808, 10.637, 4.277], [4.295, 8.531, 9.735], [9.027, 13.451, 14.055], [2.176, 2.405, 6.658], [0.538, 8.274, 13.874], [7.587, 2.081, 1.941], [3.178, 0.264, 9.211], [9.696, 5.164, 0.855], [1.196, 6.476, 11.348], [14.518, 10.382, 5.408], [6.911, 4.408, 0.386], [4.015, 12.809, 10.981], [14.241, 12.413, 13.666], [11.907, 12.122, 1.808], [8.873, 8.528, 9.979], [5.574, 2.867, 3.885], [10.589, 2.556, 6.186], [7.394, 2.203, 13.173], [9.863, 14.163, 2.126], [4.177, 7.936, 6.904], [9.251, 14.068, 8.499], [8.128, 11.377, 11.124], [10.201, 10.034, 7.894], [1.382, 8.745, 9.575], [13.628, 0.351, 7.81], [3.311, 2.883, 2.029], [7.502, 9.065, 14.216]], "Se": [[10.88, 7.039, 13.126], [0.244, 13.004, 11.209], [8.627, 8.711, 6.154], [12.289, 8.583, 7.326], [5.584, 9.363, 3.507], [3.333, 4.511, 5.771], [10.955, 3.118, 12.634], [8.51, 4.284, 10.125], [4.92, 12.029, 1.008], [4.866, 5.126, 8.741], [12.438, 12.651, 7.861], [9.734, 4.078, 3.265], [5.391, 2.649, 11.441], [6.421, 6.374, 12.26], [14.389, 3.416, 6.47], [13.258, 0.09, 4.892], [6.031, 0.776, 0.182], [2.323, 1.213, 13.19], [12.531, 9.837, 10.695], [6.079, 10.454, 12.392], [3.347, 4.815, 14.017], [8.404, 11.509, 2.952], [2.319, 7.104, 3.141], [9.608, 10.918, 14.134]], "Te": [[1.427, 7.14, 7.243], [7.135, 11.367, 8.43], [1.299, 13.3, 7.913], [1.911, 1.182, 3.906], [5.177, 0.009, 6.633], [4.755, 7.906, 0.357], [9.313, 14.129, 5.666], [11.471, 13.911, 12.682], [2.079, 10.677, 13.554], [6.547, 14.009, 11.106], [13.089, 6.136, 4.059], [1.154, 11.817, 3.273], [7.792, 3.191, 6.366], [14.365, 2.539, 10.372], [9.212, 7.707, 2.066], [13.242, 5.712, 10.336], [11.004, 5.26, 7.382], [3.615, 10.78, 6.51], [13.789, 9.081, 1.676], [6.006, 5.631, 3.475], [11.807, 1.533, 1.463], [14.116, 4.943, 14.609], [10.919, 1.751, 8.87]]}}, "notes_on_the_results": {"why_null": "Values of youngs_modulus_gpa, bulk_modulus_gpa and shear_modulus_gpa that aren't known to be sound are left out."}, "run_times": ["melt and quench on a learned NEP in LAMMPS, and an anneal on PET-MAD-S 1.6, 6 runs (100 atoms): 847 to 1,179 s each on 4 vCPUs (AMD EPYC).", "r²SCAN+rVV10 relaxation in our DFT code, 6 runs (100 atoms): 104 to 301 s each on 8 vCPUs (AMD EPYC).", "r²SCAN optical spectrum and HSE06 levels in our DFT code, 6 runs (100 atoms): 123 to 318 s each on 16 vCPUs (AMD EPYC, Intel Xeon)."]}